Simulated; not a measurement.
{"formula": "NiTeO4", "space_group": "Imma", "property": "band gap", "method": {"name": "HSE06, without phonons or spin–orbit coupling, but for the values that name the coupling", "program": "dft", "known_error": "In our tests on 44 magnetic insulators of 3d metals, HSE06 missed the measured gap, mostly an edge of absorption, by 0.7 eV on average, and was usually too wide."}, "notes": ["Whether the gap is direct is judged in the zone of the magnetic cell, which is twice as large as the crystal's primitive cell and folds its bands.", "Excitations within a partly filled d shell can absorb light far below this gap.", "That is with the moments along c, and is only an estimate, since a magnet's band edges may be other states in the two methods.", "The remaining notes are on the crystal's structure and ground state.", "r²SCAN+U can choose the wrong magnetic order, or give one to a crystal that really has none."], "caution": "The crystal's structure or ground state is in some doubt; see the notes after the results.", "values": {"band_gap_eV": 2.82, "gap_type": "direct", "least_direct_gap_eV": 2.82, "band_gap_with_spin_orbit_eV": 2.82, "sizes_of_the_largest_moments_within_atomic_spheres_μB": {"Ni": 1.71}}, "structure": {"cell": {"a": 6.013, "b": 6.079, "c": 8.602}, "sites": [["Ni", "4c", 0.25, 0.25, 0.25], ["Te", "4a", 0, 0, 0], ["O", "8h", 0, 0.0224, 0.2174], ["O", "8i", 0.2192, 0.25, 0.0024]], "relaxed_in": "r²SCAN+U (U = 2.4 eV on Ni)", "starting_structure": "a calculated one from the Alexandria database"}, "ground_state": {"method": "r²SCAN+U", "program": "dft", "energy_above_hull_meV_per_atom": 169, "band_gap_eV": 1.76, "band_gap_with_spin_orbit_eV": 1.77, "magnetic_order": "antiferromagnetic"}, "notes_on_the_results": {"notes": ["Spin–orbit coupling doesn't change the gap in r²SCAN+U on this structure, and so is taken not to change HSE06's.", "The remaining notes are on the crystal's structure and ground state.", "The crystal lies 169 meV per atom above another structure of this formula, one from the Materials Project in space group P2_1/c."]}, "run_times": {"this_property": ["HSE06 single point with band energies (24 atoms, 24 k-points, bands at 3 k-points, spin-polarised): 53 s on 16 vCPUs (AMD EPYC)."]}}